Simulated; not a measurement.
{"formula": "RbLiFe2I8", "space_group": "P-3", "property": "refractive index and optical absorption", "method": {"name": "r²SCAN+U+rVV10 by independent particles, moved to HSE06's gap, without excitons, local fields, phonons or spin–orbit coupling", "program": "dft", "known_error": "We have no test on magnets, and in our tests on 54 other crystals with direct gaps over 1.2 eV, it missed the refractive index measured below the gap by 3% on average."}, "notes": ["In a magnet one shift for all transitions is crude, and those within an ion's own shell, which colour many such crystals, are missing. Its magnetic order, with its orbitals, has less symmetry than the given structure, and so adds to any difference between polarisations. Domains, or warmth, would average that part out. If p, d or f levels of I form a band edge, spin–orbit coupling mixes them, which can brighten a weak or forbidden transition, though not one that parity forbids.", "The onsets share the error of HSE06's gap. In our tests on 44 magnetic insulators of 3d metals, HSE06 missed the measured gap, mostly an edge of absorption, by 0.7 eV on average, and was usually too wide.", "The remaining notes are on the crystal's structure and ground state.", "In our tests on five chlorides and bromides, the gap in r²SCAN with a U was up to 1.5 eV too narrow.", "With spin–orbit coupling a gap in r²SCAN+U+rVV10 is usually too narrow, so it needn't be nearer the real one than the gap without.", "r²SCAN+U+rVV10 can choose the wrong magnetic order, or give one to a crystal that really has none."], "caution": "Some of these results are doubtful; see the notes after them.", "structure": {"cell": {"a": 7.204, "c": 10.218}, "sites": [["Rb", "1a", 0, 0, 0], ["Li", "1b", 0, 0, 0.5], ["Fe", "2d", "1/3", "2/3", 0.252], ["I", "2d", "1/3", "2/3", 0.0024], ["I", "6g", -0.0057, 0.3267, 0.3269]], "relaxed_in": "r²SCAN+U+rVV10 (U = 2.5 eV on Fe)", "starting_structure": "a calculated one from the Alexandria database"}, "values": {"refractive_index_at_long_wavelengths": 2.17, "electronic_permittivity": 4.7, "refractive_index_at_589_nm": 2.52, "refractive_index_at_589_nm_by_polarisation": {"across c": 2.53, "along c": 2.51}, "birefringence_at_long_wavelengths": 0.017, "birefringence_at_589_nm": 0.028, "abbe_number": null, "onset_of_direct_absorption_at_1_per_μm_eV": 2.32, "onset_above_band_gap_eV": 0.1, "onset_of_direct_absorption_at_10_per_μm_eV": 2.46, "direct_absorption_at_589_nm_per_μm": 0, "efficiency_of_an_ideal_solar_cell_0.5_μm_thick_by_direct_absorption_percent": 15.5}, "ground_state": {"method": "r²SCAN+U+rVV10", "program": "dft", "energy_above_hull_meV_per_atom": 55, "magnetic_order": "antiferromagnetic"}, "notes_on_the_results": {"notes": ["Every transition is moved up by 0.73 eV, which makes the least direct gap 2.25 eV, as in HSE06. The band gap in HSE06 is 2.22 eV, and without phonons nothing is absorbed between the two.", "The transition across r²SCAN+U+rVV10's least direct gap is weak: its Kane energy 2|p|²/m is 0.03 eV, as a mean over polarisations (0.02 across c and 0.03 along c). That is summed over the 3 transitions within about 0.03 eV of the lowest. No transition at that point up to 3.0 eV higher has a mean Kane energy of 1 eV.", "The polarisations' onsets lie close together: their spread, from where one reaches 1 per μm to where all do, is 0.03 eV.", "Up to 9 eV, the mean ε₂, smoothed by 0.1 eV, has peaks of 5.1 at 2.9 eV, 2.6 at 5.8 eV and 6.9 at 7.7 eV.", "The mean index rises by 0.5841 from 656 to 486 nm, for an Abbe number of 2.6, which doesn't count, since the crystal absorbs at or near those wavelengths.", "Sunlight (AM1.5G) offers 10.3 mA/cm² above the band gap of 2.22 eV, of which a film 500 nm thick on a mirror, with no reflection at its front, absorbs 8.8. With only the radiative loss of a perfect absorber with that gap, a film's efficiency would be 15.5%.", "The order of its spins splits polarisations that the given structure makes alike, so the spread of the onsets is unsure, and the birefringence may owe something to that order.", "Spin–orbit coupling, which is left out, narrows the band gap by an estimated 0.16 eV, and may move the onsets by as much. The absorption at 589 nm could then be much stronger.", "The remaining notes are on the crystal's structure and ground state.", "In its magnetic order, a distortion shifts atoms by up to 0.01 Å, which is averaged out in the structure that is given.", "The ground state's band edges weren't searched for again with spin–orbit coupling, so its gap with that may be too wide."]}, "run_times": {"this_property": ["HSE06 single point with band energies (24 atoms, 6 k-points, bands at 8 k-points, spin-polarised): 3.1 min on 32 vCPUs (Intel Xeon).", "r²SCAN+U+rVV10 single point with independent-particle optics (24 atoms, 72 k-points, 354 bands, k·p interpolation between the k-points, spin-polarised): 7.2 min on 16 vCPUs (Intel Xeon).", "r²SCAN+U+rVV10 single point with independent-particle optics (24 atoms, 72 k-points, 1 k-point for the optics, 71 empty bands, spin-polarised): 5.0 min on 16 vCPUs (Intel Xeon).", "Together these used 4.9 vCPU-hours."]}}